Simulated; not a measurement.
{"formula": "CuFeBr2Cl2", "space_group": "P1", "property": "Bader charges", "method": {"name": "r²SCAN+U+rVV10 (U = 2.5 eV on Fe), with Bader's analysis of the density", "program": "our DFT code", "known_error": "In our tests on over 100 crystals, our DFT code's and VASP's mean charges of an element differed by 0.01 e in the median, and by about 0.3 e at most, in perchlorates, where our DFT code's match a calculation with all the electrons."}, "notes": ["A Bader charge is not an oxidation state: in a salt it's usually smaller, and in an alloy it also counts how the atoms share the space.", "Our own script averages the atoms' charges, and gives any maximum of the density on a bond between two like atoms of a non-metal or metalloid to those atoms.", "The remaining notes are on the crystal's structure and ground state.", "r²SCAN binds monovalent Cu in halides too weakly against divalent Cu and the metal, by 0.3 to 0.5 eV for each Cu atom in our tests against measurement. So it makes the real CuCl, CuBr and CuI unstable, and halides with less Cu too stable.", "In our tests on five chlorides and bromides, the gap in r²SCAN with a U was up to 1.5 eV too narrow.", "r²SCAN+U+rVV10 can choose the wrong magnetic order, or give one to a crystal that really has none."], "values": {"mean_charges_e": {"Cu": 0.68, "Fe": 1.46, "Br": -0.49, "Cl": -0.59}, "mean_basin_volumes_Å3": {"Cu": 14.5, "Fe": 12.1, "Br": 34.1, "Cl": 29.7}}, "structure": {"cell": {"a": 5.421, "b": 5.423, "c": 6.444, "alpha": 114.19, "beta": 114.29, "gamma": 90.13}, "sites": [["Cu", "1a", 0, 0, 0], ["Fe", "1a", 0.2383, 0.7645, 0.4999], ["Br", "1a", 0.3803, 0.3944, 0.2492], ["Br", "1a", 0.6171, 0.1455, 0.7493], ["Cl", "1a", 0.1272, 0.6439, 0.7477], ["Cl", "1a", 0.8809, 0.8807, 0.2518]], "relaxed_in": "r²SCAN+U+rVV10 (U = 2.5 eV on Fe)", "starting_structure": "a calculated one from the Open Quantum Materials Database"}, "ground_state": {"method": "r²SCAN+U+rVV10", "program": "our DFT code", "energy_above_hull_meV_per_atom": 92, "magnetic_order": "antiferromagnetic"}, "run_times": {"this_property": ["Our DFT code, r²SCAN+U+rVV10 single point with Bader charges (12 atoms, 147 k-points, spin-polarised): 2.1 min on 16 vCPUs (Intel Xeon)."]}}